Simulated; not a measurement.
{"formula": "V2O3", "space_group": "R-3c", "property": "relaxed structure and ground state", "method": {"name": "BLYP", "program": "dft", "in_general": "The crystal is relaxed with density functional theory in a plane-wave PAW code, using BLYP, a GGA functional, with spin. DFT starts from a learned potential's guess (PET-MAD or PET-OMat) where that lies near the starting structure, and from the starting structure too where the guess goes far. A few collinear magnetic orders are tried wherever a moment survives, and the relaxation keeps the starting symmetry unless such an order lowers it. All this is at 0 K, for perfectly ordered crystals, without zero-point energy, spin–orbit coupling, a Hubbard U or long-range dispersion forces.", "caveats": ["The ground state's runs didn't search the filling of the open d or f shell, so a state of lower energy, perhaps with a gap, may have been missed."]}, "caution": "Some of these results are doubtful; see the notes after them.", "values": {"volume_Å3_per_atom": 10.24, "density_g_per_cm3": 4.86, "formation_energy_eV_per_atom": -2.407, "band_gap_eV": 0.0, "magnetic_order": "antiferromagnetic", "net_spin_moment_μB_per_formula_unit": 0.0, "largest_atomic_spin_moment_μB": 1.22}, "structure": {"cell": {"a": 4.971, "c": 14.352}, "sites": [["V", "12c", 0, 0, 0.1556], ["O", "18e", 0.3182, 0, 0.25]], "relaxed_in": "BLYP", "starting_structure": "a measured one from the Crystallography Open Database", "before_relaxation": {"space_group": "R-3c", "cell": {"a": 4.942, "c": 14.016}, "sites": [["V", "12c", 0, 0, 0.1533], ["O", "18e", 0.3198, 0, 0.25]]}}, "measured": ["Measured at an unlisted temperature: a = 4.942 Å and c = 14.016 Å (Rozier et al., Zeitschrift für anorganische und allgemeine Chemie 628, 1236, 2002; COD 1532124). The relaxed volume is 3.6% larger. In the measured cell, the relaxed fractional coordinates put every atom within 0.04 Å of its measured place."], "notes_on_the_results": {"notes": ["Relaxed V₂O₃: space group R-3c, 10 atoms in the primitive cell, 10.24 Å³ per atom, 4.86 g/cm³", "Neighbours: V has 6 O (3 at 1.99 and 3 at 2.08 Å) [VO₆ octahedron, angles 82 to 95°]. O has 4 V (2 at 1.99 and 2 at 2.08 Å). The shortest V–V distance is 2.71 Å.", "Formation energy: −2.407 eV per atom, from bcc V (space group Im-3m) and O₂ molecules.", "Magnetism: undecided, since the states that were compared may fill their orbitals differently. The results here are for the one that ends lowest, which is antiferromagnetic, with no net moment. Spins are opposed in all of the V–V pairs at 2.71 Å and in 1/3 at 2.89 Å. The moments within atomic spheres, whose radii are about 0.4 of each atom's shortest bond and so grow with it, are V ±1.22 μB.", "This is the lowest state found from 17 collinear starts. On the structure relaxed from parallel spins, rougher runs with fewer k-points give the states these energies in meV per V, by the share of V–V pairs that are opposed: half at 2.79 Å, all at 2.94 Å and half at 3.76 Å, −56; this order (all at 2.79 Å, 1/3 at 2.94 Å and 2/3 at 3.76 Å), −50; all at 2.79 Å, half at 2.94 Å and half at 3.76 Å, −49; all at 2.79 Å, 2/3 at 2.94 Å and 1/3 at 3.76 Å, −49; parallel (1.5 μB on V), 0. With each relaxed and with the full k-points, this state lies 78 meV per V below parallel spins. The order that is lowest in the list ends 4.8 meV per V above this one. The list leaves out further states, from −44 up.", "This order drops a symmetry axis through the V ions, whose partly filled d level can then take a filling of its orbitals that parallel spins may have missed. So its difference from parallel spins may not be a coupling of the spins and isn't counted as one, and the order is in doubt.", "This order strains the crystal by up to 0.4% and shifts atoms by up to 0.04 Å, which is averaged out in the structure above. Before that averaging, V has 6 O at 1.96 to 2.10 Å.", "Band gap (BLYP): none, so it is a metal. The density of states at the Fermi level, averaged over about 0.1 eV, is 0.47 per eV per atom."], "on_the_method": {"caveats": ["This order drops a symmetry axis through the V ions, whose partly filled d level can then take a filling of its orbitals that parallel spins may have missed. So its difference from parallel spins may not be a coupling of the spins and isn't counted as one, and the order is in doubt."]}}, "run_times": {"this_calculation": ["BLYP single point, 21 runs: from 3 s (10 atoms, 200 k-points, light settings) to 3.2 min (10 atoms, 1,024 k-points, spin-polarised) on 4 vCPUs, summing to 8.5 min.", "BLYP single point, 4 runs (20 atoms, spin-polarised): from 17 s (100 k-points, light settings) to 72 s (512 k-points) on 16 vCPUs, summing to 2.6 min.", "BLYP relaxation, 5 runs (spin-polarised): from 61 s (10 atoms, 432 k-points, 7 steps) to 2.7 min (20 atoms, 242 k-points, 7 steps) on 16 vCPUs, summing to 9.2 min.", "BLYP single point with band energies (20 atoms, 512 k-points, bands at 324 k-points, spin-polarised): 1.9 min on 16 vCPUs (Intel Xeon).", "Together these used 4.2 vCPU-hours."]}}